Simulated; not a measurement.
{"formula": "Ti2Ir2BiAs", "space_group": "Pm", "property": "point defect", "of": {"defect": "Ir vacancy", "site": ["Ir", "1a", 0.7437, 0, 0.0078]}, "method": {"name": "r²SCAN supercell at one k-point, searched from several starting structures in PBEsol, corrected for its size, and set against HSE06's band edges", "program": "VASP 6.6.1, with our DFT code for the band edges and the permittivity, and pydefect 0.10.1 for the correction"}, "notes": ["The remaining notes are on the crystal's structure and ground state.", "With spin–orbit coupling a gap in r²SCAN is usually too narrow, so it needn't be nearer the real one than the gap without."], "caution": "Some of these results are doubtful; see the notes after them.", "structure": {"cell": {"a": 10.539, "b": 4.289, "c": 10.606, "beta": 109.55}, "sites": [["Ti", "1a", 0, 0, 0], ["Ti", "1a", 0.2403, 0, 0.7553], ["Ti", "1a", 0.489, 0, 0.5099], ["Ti", "1a", 0.748, 0, 0.2739], ["Ti", "1b", 0.1194, 0.5, 0.3985], ["Ti", "1b", 0.3729, 0.5, 0.1353], ["Ti", "1b", 0.6128, 0.5, 0.8787], ["Ti", "1b", 0.8736, 0.5, 0.635], ["Ir", "1a", 0.0018, 0, 0.7563], ["Ir", "1a", 0.238, 0, 0.5174], ["Ir", "1a", 0.5071, 0, 0.2729], ["Ir", "1a", 0.7437, 0, 0.0078], ["Ir", "1b", 0.1239, 0.5, 0.1172], ["Ir", "1b", 0.3595, 0.5, 0.8732], ["Ir", "1b", 0.604, 0.5, 0.6242], ["Ir", "1b", 0.8728, 0.5, 0.4009], ["Bi", "1a", 0.2441, 0, 0.2622], ["Bi", "1a", 0.4926, 0, 0.0118], ["Bi", "1a", 0.7433, 0, 0.7555], ["Bi", "1b", 0.8746, 0.5, 0.1407], ["As", "1a", 0.9938, 0, 0.5134], ["As", "1b", 0.1202, 0.5, 0.8783], ["As", "1b", 0.3651, 0.5, 0.6342], ["As", "1b", 0.6203, 0.5, 0.39]], "relaxed_in": "r²SCAN", "starting_structure": "a calculated one from the Open Quantum Materials Database"}, "values": {"host_band_gap_eV": 1.24, "stable_charges": [1, 0, -1, -2], "transition_levels": [{"charges": "+1/0", "above_valence_band_eV": 0.79, "below_conduction_band_eV": 0.45}, {"charges": "0/-1", "above_valence_band_eV": 1.02, "below_conduction_band_eV": 0.23}, {"charges": "-1/-2", "above_valence_band_eV": 1.2, "below_conduction_band_eV": 0.04}], "formation_energy_with_fermi_level_at_valence_band_top_eV": {"+1": 0.36, "0": 1.15, "-1": 2.16, "-2": 3.36}, "formation_energy_with_fermi_level_in_mid_gap_eV": 0.98, "growth_for_these_energies": {"favours_the_defect": "most", "chemical_potentials_from_elements_at_0_K_eV": {"Ir": -0.78}, "in_equilibrium_with": ["the phases into which the crystal would decompose, in its place", "solid TiIrAs (structure by analogy)", "solid TiAs from the Materials Project"]}, "opposite_growth": {"chemical_potentials_from_elements_at_0_K_eV": {"Ir": -0.77}, "in_equilibrium_with": ["the phases into which the crystal would decompose, in its place", "solid TiIr from OQMD", "solid Ti₃Ir₄ (structure by analogy)"], "adds_to_formation_energy_eV": 0.01}, "unpaired_electrons": {"+1": 0, "0": 1, "-1": 2, "-2": 3}, "capture_of_a_carrier": {"charge_before": 0, "captures": "hole", "zero_phonon_line_eV": 0.79, "relaxation_energy_eV": 0.14, "mean_phonon_energy_meV": 20, "huang_rhys_factor": 7.0, "classical_barrier_to_nonradiative_capture_eV": 0.78, "emission_peak_if_radiative_eV": 0.65, "emission_width_at_300_K_eV": 0.2}}, "ground_state": {"method": "r²SCAN", "program": "our DFT code", "energy_above_hull_meV_per_atom": 69, "magnetic_order": "none"}, "notes_on_the_results": {"notes": ["Charges from +3 to −3 were calculated, in a supercell of 72 atoms whose images lie 10.5 Å apart. There, at one mean-value k-point, away from Γ, VASP relaxed 18 defect structures with PBEsol, and then, with r²SCAN, the best at each charge that the defect held. A relaxation stops, often at its first step in the second functional, once it is predicted to gain under 4 meV more in the first or 8 meV in the second, and that gain is counted. One that runs out of steps may have up to 50 meV left. The size correction (after Kumagai and Oba) uses a static permittivity of 27. Of three sites it is on the one that is lowest at a charge of +1, by 0.78 and 0.98 eV in PBEsol. Its other charges were started only there, and on another site its levels may differ. Of the eight sites that Ir has, only three were calculated.", "Aligned by the mean electrostatic potential, HSE06's valence-band top lies 0.22 eV below r²SCAN's, and its conduction-band bottom 0.18 eV above r²SCAN's, whose gap is 0.85 eV with the supercell's settings. These values leave out spin–orbit coupling, which narrows the ground state's gap by 0.12 eV. Unless it is said below, a deep level stays put while those edges move, so its depth changes by that edge's shift.", "At a charge of +1, its 4 nearest Bi (at first 2.67 Å away) move about 0.25 Å inwards, and its 4 nearest Ti (at first 2.67 to 2.81 Å away) move about 0.1 Å outwards. At a charge of 0, with one unpaired electron and 57% of the atoms' spin on one Ti, its 4 nearest Bi (at first 2.67 Å away) move about 0.3 Å inwards, and its 4 nearest Ti (at first 2.67 to 2.81 Å away) move by up to 0.2 Å outwards. At a charge of −1, with two unpaired electrons and 78% of the atoms' spin on three Ti, its 4 nearest Bi (at first 2.67 Å away) move about 0.3 Å inwards, and its 4 nearest Ti (at first 2.67 to 2.81 Å away) move about 0.1 Å outwards. At a charge of −2, with three unpaired electrons and 84% of the atoms' spin on four Ti, its 4 nearest Bi (at first 2.67 Å away) move about 0.3 Å inwards, and its 4 nearest Ti (at first 2.67 to 2.81 Å away) move about 0.15 Å outwards.", "These energies put the crystal 69 meV per atom above its competing phases of other formulas, so it is taken as level with them, which narrows the chemical potentials' range or fixes them.", "At a charge of 0 the defect can capture a hole from the valence-band top, which frees 0.79 eV. The atoms then move, by 2.2 amu^½ Å in mass-weighted distance, and give 0.14 eV to phonons, so the emission peaks at 0.65 eV. Of that relaxation, 0.03 eV is the correction for the cell's size, mostly for the ions' polarisation beyond it. The motion and its forces are only those within the cell. By the forces that set off that motion, the phonons' mean energy is 20 meV, and so the Huang–Rhys factor is 7.0. That makes the band 0.12 eV wide at half its height in the cold, and 0.20 eV at 300 K. The two states' parabolas cross 0.78 eV up, which is the classical barrier to capture without light. Any error in HSE06's gap passes into these energies. Stiff modes rule the phonons' mean energy, so the Huang–Rhys factor is a lower bound. In our tests in GaN, this method's emission peaks were 0.15 to 0.9 eV too low.", "That near the conduction-band bottom, and at so high a charge, (−1/−2) may not lie in the gap at all, given the error of the correction for the cell's size.", "These numbers aren't settled, and are only for information. With the Fermi level at the valence-band top, the formation energy came out at 5.59 eV at a charge of −3.", "No growth is in equilibrium with so unstable a crystal. Its own atoms' chemical potentials are on average 0.07 eV higher than those that are used, and one element's may be many times that, which would shift the formation energies, but not the levels.", "The level (−1/−2) lies inside r²SCAN's own conduction band, and would leave the gap if it moved with that edge to HSE06's. The charges 0 and −1 are stable by 0.11 eV at most, which is within this method's error, so they may not all be stable. Each charge's spin was chosen at a k-point that splits degenerate levels, and in PBEsol unless another came close there, so a higher one may be the true one.", "The remaining notes are on the crystal's structure and ground state.", "The ground state's band edges weren't searched for again with spin–orbit coupling, so its gap with that may be too wide.", "Spin–orbit coupling narrows the gap in r²SCAN little, if at all. In our tests on such compounds of Pb, Bi or Po, that gap was typically 20 to 30% narrower than HSE06's, which may itself be too wide."], "on_the_method": {"known_error": "This sort of defect wasn't checked systematically, but donors' levels deeper than 0.1 eV were 0.4 eV from measured ones on average, and anion vacancies' 0.6 eV; formation energies were 0.5 eV off for Schottky and Frenkel pairs, nearly all in halides, and a like calculation of neutral oxygen vacancies was 0.8 eV off."}}, "run_times": {"this_property": ["Our DFT code, r²SCAN single point (24 atoms, 24 k-points): 58 s on 4 vCPUs (Intel Xeon).", "Our DFT code, HSE06 single point with band energies (24 atoms, 48 k-points, bands at 1 k-point): 7.2 min on 32 vCPUs (Intel Xeon).", "Our DFT code, r²SCAN single point with band energies (24 atoms, 48 k-points, bands at 4 k-points): 12 s on 16 vCPUs (AMD EPYC).", "Our DFT code, r²SCAN DFPT Γ-point phonons, permittivity and Born charges with their ground state (24 atoms, 63 k-points, 250-point k-mesh for the density and further k-points of its own for the field's response): 12 min on 16 vCPUs (AMD EPYC).", "pydefect, finite-size charge corrections, 22 runs: 2 to 3 s each on 4 vCPUs (AMD EPYC), summing to 57 s.", "Its runs, timed or not, include those on the perfect crystal, and any on an element, but not those behind its hull of competing phases."]}}